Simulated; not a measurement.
{"material": "amorphous SiO₂/largely crystalline HfO₂ with an oxide layer of 75% Sn and 25% Lu", "family": "dipole layers between amorphous silica and largely crystalline hafnia", "design": {"dopant": "Lu", "codopant": "Sn", "share": 75}, "added_cations_1e14_per_cm2": {"Lu": 1.81, "Sn": 5.44}, "method": "Learned potentials made this structure. NEP89 quenched the two films, and PET-MAD relaxed them, and then, with every mass set to 25 u, melted the middle of the stack at 5000 K, held it at 3200 K for 4.5 ps, cooled it to 1400 K in 9 ps and then to 100 K, and relaxed it. r²SCAN at 500 eV (PAW, Γ point, dipole correction) then relaxed it for up to 12 steps, towards 0.12 eV/Å. Atoms tagged 0 stayed where the potentials put them, and those tagged 2 moved as one body. The undoped stacks' and crystalline oxides' values were calculated beforehand in the DFT code, with the same PAW files. A threshold shift is the vacuum step of a blank, which is the same stack with a layer of HfO₂, less this stack's.", "check_against_measurements": "This method missed its check: for six elements, differences between mean shifts were 0.32 V off, where 0.25 was allowed and predicting no change gives 0.44. That supports a large change's direction, and not its size. The other quantities are unchecked. No measured shift was compared for Lu. No measured shift was compared for Sn.", "limits": "There is no silicon channel, gate metal or fixed charge, and the layer was put at the interface by hand. The potentials have no explicit long-range electrostatics. PET-MAD's energies favour large dipoles more than r²SCAN's do, so it probably exaggerates differences between layers. The slab's free faces can set its gap. The melt's height is fixed by an assumed volume for each oxide, which the added thickness mostly repeats.", "note": "This is one small glass. Its step scatters from glass to glass by 0.6 to 1.2 V, depending on the layer, so only the mean of many is a prediction. A state's shares are as the DFT code divides it among the atoms, and another division would give other shares.", "zero_of_the_shifts": "The blank only adds HfO₂ to HfO₂, which should shift nothing, yet its vacuum step lies 0.26 ± 0.05 V from that of the stack with no layer, for an unknown cause. So the zero of these shifts is unsure by about that much, and those from the blank were mostly more negative than the measured ones. This layer's mean shift is negative from the blank and positive from the stack with no layer, so the calculation doesn't show which way it moves a threshold.", "threshold_shift_of_all_cells_V": {"mean": -0.09, "standard_error": 0.071, "cells": 122, "mean_from_the_stack_with_no_layer": 0.162}, "left_out_of_the_mean_because": "the gap was under 0.2 eV", "r2SCAN": {"vacuum_step_hafnia_less_silica_eV": -3.651, "slab_gap_eV": 0.027, "highest_filled_state_shares": {"Si": 0.04, "O": 0.96, "Hf": 0.0, "Sn": 0.0, "Lu": 0.0}, "lowest_empty_state_shares": {"Si": 0.03, "O": 0.6, "Hf": 0.06, "Sn": 0.3, "Lu": 0.01}, "threshold_shift_V": 2.255, "largest_force_left_eV_per_angstrom": 0.297, "dopants": {"Lu": {"effective_coordination_number": 4.31, "oxygen_bond_angstrom": 2.222, "share_of_its_oxygens_on_Si": 0.5, "share_of_its_oxygens_on_Hf": 0.33}, "Sn": {"effective_coordination_number": 4.84, "oxygen_bond_angstrom": 2.037, "share_of_its_oxygens_on_Si": 0.42, "share_of_its_oxygens_on_Hf": 0.54}}, "Si_O_Si_bridges": 41, "oxygens_on_one_Si": 14, "O_O_bonds": 0}, "structure_from_the_learned_potentials": {"cell_angstrom": [10.5, 10.5, 29.0], "elements": "Si O O Si O O O O O O O O O O Si O O O O Si O Si O Si O O O Si O O Si O Si Si O O O O O Si O O Si Si Si Si Si O O O O O O Si Si O O O Si Si Si Si O O O O O O Si Si O O O O Hf O O Hf Hf O O Hf O O O O O Hf Hf O O Hf Hf O O Hf O O O O O Hf O O O Hf Hf Hf O O Hf O O O Hf O O O O O O O O Hf O Hf Hf Hf Hf O O O O O O O O Hf Hf Hf Hf O O O Sn O O O O O Sn O O O O Sn O Sn Lu O Sn O O O Sn Lu O", "tags": "10011111001101001000000010101101100110010001010000011001001111001111100122122122222111111222112121112121222112121222112211221121211122121222111111111111111111111111111", "positions_angstrom": [[7.242, 5.458, 12.712], [6.033, 1.217, 6.262], [3.886, 8.082, 8.578], [4.508, 5.757, 12.145], [1.988, 3.863, 11.417], [1.076, 6.289, 11.815], [10.114, 0.324, 9.888], [7.425, 4.074, 11.766], [4.447, 2.524, 7.989], [1.002, 2.716, 5.226], [3.366, 1.97, 12.93], [6.111, 1.256, 11.397], [8.086, 0.843, 7.948], [1.642, 7.889, 9.824], [3.244, 1.565, 8.519], [6.092, 9.52, 7.795], [3.583, 6.491, 11.044], [9.304, 9.105, 7.997], [6.905, 5.936, 5.991], [1.547, 9.244, 5.829], [5.449, 5.414, 8.241], [9.769, 4.477, 8.458], [0.288, 3.91, 7.358], [2.596, 6.413, 5.952], [6.785, 9.442, 12.462], [10.462, 9.365, 5.55], [7.782, 9.931, 10.152], [6.982, 0.121, 6.965], [3.794, 6.223, 13.603], [6.042, 6.363, 12.127], [2.14, 1.703, 5.84], [9.953, 4.236, 11.815], [6.95, 8.466, 16.475], [4.805, 9.402, 8.766], [7.857, 9.764, 5.896], [8.885, 3.503, 9.461], [5.718, 3.078, 15.794], [8.753, 5.523, 7.768], [1.642, 5.239, 5.354], [2.403, 2.297, 11.548], [5.622, 3.816, 6.09], [9.032, 7.354, 5.934], [8.516, 5.862, 6.204], [6.481, 10.229, 11.066], [4.952, 2.414, 6.438], [10.113, 0.792, 11.453], [9.152, 8.893, 6.362], [4.192, 6.049, 5.933], [2.104, 0.169, 5.288], [2.278, 7.878, 5.247], [9.487, 4.816, 5.343], [2.993, 1.859, 10.11], [1.05, 1.454, 11.797], [5.515, 5.344, 6.605], [2.284, 7.912, 8.33], [5.241, 9.496, 10.318], [2.138, 6.531, 7.507], [2.01, 1.713, 7.476], [8.842, 10.31, 8.992], [2.207, 7.34, 11.234], [0.755, 4.867, 11.096], [8.771, 3.409, 11.077], [3.814, 0.082, 8.356], [1.738, 9.137, 7.433], [0.346, 5.113, 9.555], [9.866, 10.192, 12.618], [8.566, 6.32, 12.998], [0.726, 1.656, 14.798], [6.402, 9.676, 13.988], [0.465, 4.179, 5.768], [3.65, 2.209, 5.491], [4.876, 9.245, 14.289], [7.168, 10.11, 23.708], [1.92, 3.099, 23.725], [7.066, 8.42, 19.592], [1.92, 10.104, 23.713], [4.364, 6.596, 23.774], [1.796, 8.322, 19.629], [5.792, 3.099, 22.234], [9.608, 3.103, 23.771], [7.168, 3.106, 23.701], [0.547, 10.104, 22.242], [9.609, 6.606, 23.765], [3.0, 9.829, 19.064], [8.424, 10.025, 19.713], [3.06, 6.88, 19.036], [3.572, 1.779, 18.808], [4.309, 3.122, 17.352], [7.411, 4.67, 19.737], [1.92, 6.606, 23.724], [4.364, 3.094, 23.769], [0.55, 3.105, 22.25], [1.926, 4.94, 19.56], [8.608, 3.143, 19.539], [9.933, 4.854, 21.956], [4.704, 10.471, 18.204], [1.956, 8.352, 21.762], [0.646, 10.068, 20.102], [5.922, 10.247, 19.987], [8.399, 1.181, 17.757], [7.204, 8.353, 21.757], [9.889, 6.54, 17.952], [9.931, 8.355, 21.95], [0.885, 5.138, 14.716], [1.959, 4.856, 21.769], [8.462, 8.354, 23.339], [3.212, 1.346, 23.347], [7.376, 1.531, 19.613], [0.706, 6.582, 20.119], [7.206, 4.862, 21.753], [1.87, 1.257, 19.619], [4.363, 10.096, 23.772], [8.49, 6.428, 19.306], [9.609, 10.104, 23.765], [8.459, 1.354, 23.336], [7.203, 1.355, 21.75], [0.68, 5.047, 17.952], [6.003, 6.512, 20.037], [9.932, 1.357, 21.952], [4.676, 1.347, 21.95], [9.648, 0.053, 16.08], [0.612, 1.143, 18.058], [4.682, 4.85, 21.959], [3.212, 8.346, 23.347], [6.116, 3.107, 20.198], [4.846, 6.34, 18.214], [8.46, 4.854, 23.339], [9.73, 10.091, 18.179], [5.794, 10.1, 22.239], [1.164, 3.117, 20.076], [8.286, 3.117, 15.96], [2.803, 3.306, 15.851], [1.956, 1.359, 21.762], [4.68, 8.348, 21.956], [6.408, 4.739, 17.948], [7.169, 6.605, 23.718], [3.961, 1.032, 16.407], [0.55, 6.605, 22.247], [5.798, 6.6, 22.244], [3.215, 4.847, 23.352], [2.825, 5.379, 15.192], [5.376, 8.373, 18.422], [3.743, 4.456, 18.87], [4.296, 5.198, 16.568], [3.159, 8.336, 14.153], [2.168, 10.043, 14.617], [6.231, 9.963, 16.765], [5.943, 1.717, 18.032], [8.159, 8.461, 17.628], [7.417, 8.762, 14.926], [9.931, 6.375, 14.386], [2.71, 7.277, 15.754], [0.366, 8.312, 18.085], [6.26, 6.963, 16.511], [6.592, 0.816, 14.331], [6.972, 1.47, 16.239], [8.906, 5.955, 16.157], [0.129, 10.1, 14.421], [5.743, 2.606, 12.861], [8.901, 1.892, 11.589], [7.032, 4.802, 16.027], [4.618, 4.178, 12.15], [0.173, 8.123, 14.654], [2.399, 8.493, 12.345], [2.731, 1.497, 14.875], [10.158, 2.286, 16.535], [6.739, 4.72, 14.072]]}, "structure_after_r2SCAN": {"cell_angstrom": [10.5, 10.5, 29.0], "elements": "Si O O Si O O O O O O O O O O Si O O O O Si O Si O Si O O O Si O O Si O Si Si O O O O O Si O O Si Si Si Si Si O O O O O O Si Si O O O Si Si Si Si O O O O O O Si Si O O O O Hf O O Hf Hf O O Hf O O O O O Hf Hf O O Hf Hf O O Hf O O O O O Hf O O O Hf Hf Hf O O Hf O O O Hf O O O O O O O O Hf O Hf Hf Hf Hf O O O O O O O O Hf Hf Hf Hf O O O Sn O O O O O Sn O O O O Sn O Sn Lu O Sn O O O Sn Lu O", "tags": "10011111001101001000000010101101100110010001010000011001001111001111100122122122222111111222112121112121222112121222112211221121211122121222111111111111111111111111111", "positions_angstrom": [[7.048, 5.421, 12.392], [6.033, 1.217, 6.262], [3.886, 8.082, 8.578], [4.315, 5.604, 11.861], [1.853, 3.842, 11.477], [0.913, 6.288, 11.828], [10.126, 0.379, 9.805], [7.305, 4.034, 11.506], [4.447, 2.524, 7.989], [1.002, 2.716, 5.226], [3.259, 1.927, 12.878], [6.107, 1.196, 11.393], [8.086, 0.843, 7.948], [1.513, 7.899, 9.762], [3.244, 1.565, 8.519], [6.092, 9.52, 7.795], [3.321, 6.321, 10.816], [9.304, 9.105, 7.997], [6.905, 5.936, 5.991], [1.547, 9.244, 5.829], [5.449, 5.414, 8.241], [9.769, 4.477, 8.458], [0.288, 3.91, 7.358], [2.596, 6.413, 5.952], [6.72, 9.253, 12.298], [10.462, 9.365, 5.55], [7.805, 9.937, 10.125], [6.982, 0.121, 6.965], [3.593, 6.048, 13.333], [5.811, 6.275, 11.82], [2.14, 1.703, 5.84], [9.824, 4.226, 11.803], [6.825, 8.24, 16.172], [4.805, 9.402, 8.766], [7.857, 9.764, 5.896], [8.931, 3.425, 9.399], [5.652, 2.835, 15.366], [8.753, 5.523, 7.768], [1.642, 5.239, 5.354], [2.321, 2.284, 11.506], [5.622, 3.816, 6.09], [9.032, 7.354, 5.934], [8.516, 5.862, 6.204], [6.479, 10.192, 11.002], [4.952, 2.414, 6.438], [10.066, 0.772, 11.377], [9.152, 8.893, 6.362], [4.192, 6.049, 5.933], [2.104, 0.169, 5.288], [2.278, 7.878, 5.247], [9.487, 4.816, 5.343], [2.931, 1.878, 10.087], [0.997, 1.404, 11.792], [5.515, 5.344, 6.605], [2.284, 7.912, 8.33], [5.212, 9.488, 10.304], [2.138, 6.531, 7.507], [2.01, 1.713, 7.476], [8.85, 10.316, 8.959], [2.057, 7.288, 11.137], [0.641, 4.844, 11.103], [8.699, 3.36, 10.992], [3.814, 0.082, 8.356], [1.738, 9.137, 7.433], [0.308, 5.128, 9.566], [9.779, 10.086, 12.434], [8.344, 6.315, 12.702], [0.443, 1.505, 14.713], [6.266, 9.462, 13.79], [0.465, 4.179, 5.768], [3.65, 2.209, 5.491], [4.739, 9.059, 14.143], [6.782, 9.971, 23.254], [1.534, 2.96, 23.271], [6.686, 8.324, 19.156], [1.534, 9.964, 23.259], [3.977, 6.457, 23.32], [1.51, 8.207, 19.158], [5.406, 2.96, 21.779], [9.221, 2.964, 23.317], [6.781, 2.967, 23.247], [0.161, 9.965, 21.787], [9.223, 6.467, 23.311], [2.708, 9.718, 18.635], [8.078, 9.915, 19.26], [2.72, 6.708, 18.651], [3.412, 1.644, 18.444], [4.249, 2.955, 17.0], [7.08, 4.534, 19.322], [1.534, 6.467, 23.269], [3.977, 2.955, 23.315], [0.163, 2.966, 21.796], [1.609, 4.796, 19.107], [8.31, 3.041, 19.339], [9.546, 4.715, 21.502], [4.462, 10.319, 17.742], [1.57, 8.212, 21.307], [0.327, 9.97, 19.651], [5.589, 10.096, 19.602], [8.363, 1.264, 17.515], [6.818, 8.214, 21.302], [9.589, 6.453, 17.62], [9.545, 8.216, 21.496], [0.657, 4.933, 14.564], [1.573, 4.717, 21.314], [8.076, 8.215, 22.884], [2.826, 1.207, 22.892], [7.122, 1.411, 19.228], [0.35, 6.44, 19.627], [6.82, 4.722, 21.298], [1.658, 1.111, 19.152], [3.977, 9.957, 23.318], [8.2, 6.208, 18.94], [9.223, 9.965, 23.31], [8.073, 1.215, 22.881], [6.817, 1.216, 21.296], [0.294, 4.755, 17.532], [5.657, 6.359, 19.575], [9.545, 1.218, 21.497], [4.29, 1.208, 21.496], [9.12, -0.267, 15.767], [0.467, 1.043, 17.556], [4.295, 4.711, 21.504], [2.826, 8.207, 22.893], [5.751, 2.952, 19.751], [4.502, 6.194, 17.75], [8.073, 4.715, 22.884], [9.491, 10.043, 17.787], [5.408, 9.961, 21.785], [0.885, 2.962, 19.602], [8.22, 3.058, 15.642], [2.548, 3.147, 15.673], [1.57, 1.22, 21.308], [4.294, 8.209, 21.502], [6.091, 4.435, 17.556], [6.783, 6.466, 23.263], [3.809, 0.863, 16.053], [0.164, 6.466, 21.792], [5.412, 6.461, 21.79], [2.829, 4.708, 22.898], [2.653, 5.178, 14.875], [4.952, 8.228, 18.049], [3.41, 4.342, 18.364], [4.237, 4.955, 16.082], [2.983, 8.212, 14.041], [1.936, 9.886, 14.532], [6.19, 9.73, 16.579], [5.819, 1.505, 17.597], [7.999, 8.183, 17.347], [7.264, 8.463, 14.642], [9.777, 6.234, 14.026], [2.67, 7.039, 15.622], [0.123, 8.214, 17.65], [6.069, 6.778, 16.283], [6.516, 0.57, 14.14], [7.073, 1.301, 15.908], [8.69, 5.841, 15.817], [-0.121, 9.945, 14.277], [5.606, 2.555, 12.822], [8.864, 1.868, 11.561], [6.845, 4.664, 15.677], [4.475, 4.028, 11.893], [0.095, 7.946, 14.392], [2.377, 8.441, 12.208], [2.445, 1.35, 14.674], [10.2, 2.732, 16.389], [6.534, 4.662, 13.748]]}, "run_times": ["melt and quench of 2 cells with the learned potential PET-MAD, 64 runs (167 atoms): 2,305 to 6,877 s each on 4 vCPUs (AMD EPYC, Intel Xeon).", "r²SCAN relaxation, 128 runs (167 atoms): 154 to 1,148 s each on 16 vCPUs (AMD EPYC, Intel Xeon).", "HSE06 single point, 4 runs (167 atoms): 559 to 958 s each on 16 vCPUs (AMD EPYC, Intel Xeon)."]}